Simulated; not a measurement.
{"formula": "Hf2FePdBi2", "space_group": "I-42d", "property": "refractive index and optical absorption", "method": {"name": "r²SCAN by independent particles, moved to HSE06's gap, without excitons, local fields, phonons or spin–orbit coupling", "program": "dft", "known_error": "In our tests on 54 crystals with direct gaps over 1.2 eV, it missed the refractive index measured below the gap by 3% on average, while Abbe numbers were about a quarter too high, and absorption near the edge was often only half the measured."}, "notes": ["If p, d or f levels of Bi form a band edge, spin–orbit coupling mixes them, which can brighten a weak or forbidden transition, though not one that parity forbids, and can shrink the spread between polarisations.", "The onsets share the error of HSE06's gap. In our tests on eight compounds of Cr, Fe, Co or Ni without moments, HSE06's gap was always wider than the measured one, by 0.5 to 2.3 eV, about as much as it lay above plain r²SCAN's.", "The remaining notes are on the crystal's structure and ground state.", "r²SCAN puts the magnetic metals Cr, Fe and Co too low in energy beside many of their compounds, so one that has been made can seem unstable, most of all where that element is among its competing phases."], "caution": "Some of these results are doubtful; see the notes after them.", "values": {"refractive_index_at_long_wavelengths": 4.36, "electronic_permittivity": 19.0, "refractive_index_at_589_nm": 5.95, "refractive_index_at_589_nm_by_polarisation": {"across c": 6.04, "along c": 5.78}, "birefringence_at_long_wavelengths": 0.006, "birefringence_at_589_nm": 0.258, "abbe_number": null, "onset_of_direct_absorption_at_1_per_μm_eV": 1.2, "onset_above_band_gap_eV": 0.18, "onset_of_direct_absorption_at_10_per_μm_eV": 1.77, "direct_absorption_at_589_nm_per_μm": 37, "efficiency_of_an_ideal_solar_cell_0.5_μm_thick_by_direct_absorption_percent": 27.8}, "structure": {"cell": {"a": 6.327, "c": 12.523}, "sites": [["Hf", "8d", 0.2377, 0.25, 0.125], ["Fe", "4a", 0, 0, 0], ["Pd", "4b", 0, 0, 0.5], ["Bi", "8d", 0.7638, 0.25, 0.125]], "relaxed_in": "r²SCAN", "starting_structure": "a calculated one from the Open Quantum Materials Database"}, "ground_state": {"method": "r²SCAN", "program": "dft", "energy_above_hull_meV_per_atom": 69, "magnetic_order": "none"}, "notes_on_the_results": {"notes": ["Every transition is moved up by 0.29 eV, which makes the least direct gap 1.02 eV, as in HSE06. That is also its band gap.", "The transition across r²SCAN's least direct gap, at Γ, is weak: its Kane energy 2|p|²/m is 0.74 eV, as a mean over polarisations (0.00 across c and 2.2 along c). The first transition at that point whose mean Kane energy is 1 eV or more lies 0.19 eV higher.", "Some polarisation reaches 1 per μm at 1.09 eV, and at 1.21 eV all of them do, a spread of 0.12 eV. By axis, it is first reached at 1.21 eV across c and 1.09 eV along c.", "Up to 8 eV, the mean ε₂, smoothed by 0.1 eV, has a peak of 27 at 2.4 eV.", "Light of 589 nm lies above the direct gap, so the index there is the real part of a complex one, which we haven't tested and which can change fast with the wavelength. The mean index doesn't rise from 656 nm to 486, where it is 6.04 and 4.62, so it has no Abbe number.", "Sunlight (AM1.5G) offers 47.4 mA/cm² above the band gap of 1.02 eV, of which a film 500 nm thick on a mirror, with no reflection at its front, absorbs 41.8. With only the radiative loss of a perfect absorber with that gap, a film's efficiency would be 27.8%.", "Spin–orbit coupling, which is left out, widens the least direct gap by 0.05 eV, and may move the onsets by as much.", "The remaining notes are on the crystal's structure and ground state.", "Spin–orbit coupling narrows the gap in r²SCAN little, if at all. In our tests on such compounds of Pb, Bi or Po, that gap was typically 20 to 30% narrower than HSE06's, which may itself be too wide."]}, "run_times": {"this_property": ["HSE06 single point with band energies (12 atoms, 75 k-points, bands at 5 k-points): 60 s on 16 vCPUs (AMD EPYC).", "r²SCAN single point with independent-particle optics (12 atoms, 147 k-points, 205 bands, k·p interpolation between the k-points): 4.0 min on 4 vCPUs (AMD EPYC).", "r²SCAN single point with independent-particle optics (12 atoms, 147 k-points, 1 k-point for the optics, 58 empty bands): 87 s on 4 vCPUs (AMD EPYC).", "Together these used 38 vCPU-minutes."]}}